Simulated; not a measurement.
{"formula": "BaNb2N4", "space_group": "Cc", "property": "surface energy and band edges", "of": {"face": "(0 0 1)", "terminations": ["Nb, with N at 0.79 Å beneath it as cut", "Nb, with N at 0.40 Å beneath it as cut"]}, "method": {"name": "r²SCAN on a slab", "program": "dft"}, "notes": ["The cut parts a slightly buckled plane of atoms, and a face that ends in the whole plane can have very different values.", "The slab's two sides differ, so its energy and stress are their means, and any pair of numbers is in the order of the terminations.", "The slab is bare and stoichiometric. A learned potential (PET-OMat) chose its cut.", "The remaining notes are on the crystal's structure and ground state.", "The gap in r²SCAN is typically 20 to 30% too narrow, by our tests."], "caution": "Some of these results are doubtful; see the notes after them.", "values": {"mean_surface_energy_J_per_m2": null, "ionisation_energy_eV": null, "electron_affinity_eV": null}, "structure": {"cell": {"a": 8.488, "b": 13.974, "c": 6.138, "beta": 131.95}, "sites": [["Ba", "4a", 0, 0.1119, 0], ["Nb", "4a", 0.0862, 0.434, 0.7218], ["Nb", "4a", 0.2708, 0.2239, 0.7625], ["N", "4a", 0.0292, 0.2394, 0.3504], ["N", "4a", 0.197, 0.4816, 0.5495], ["N", "4a", 0.2236, 0.3169, 0.9425], ["N", "4a", 0.2859, 0.0954, 0.912]], "relaxed_in": "r²SCAN", "starting_structure": "a calculated one from the Alexandria database", "slab": {"atoms": 70, "thickness_A": 22.8, "surface_cell": {"a": 8.18, "b": 8.18, "gamma": 117.4}}}, "ground_state": {"method": "r²SCAN", "program": "dft", "energy_above_hull_meV_per_atom": 39, "magnetic_order": "none"}, "notes_on_the_results": {"notes": ["As cut, the slab has an electric field inside, from a polar cut or from charge that passes between its sides, and it wasn't relaxed. Another termination of this face needn't have one. Such a field tilts a slab's levels, and makes its energy depend on its thickness. So its figures are unreliable, and none is given as a value.", "The cut breaks 5.1 Ba–N (2.67 to 2.84 Å) and 5.1 Nb–N (1.93 to 1.95 Å) bonds per nm², besides 1.7 Ba–N (3.53 Å) contacts, for the two new faces together.", "The remaining notes are on the crystal's structure and ground state.", "The crystal lies 39 meV per atom above another structure of this formula, one from the Materials Project in space group Pa-3."], "on_the_method": {"known_error": "None applies, since it gives no value."}}, "run_times": {"this_property": ["The learned potential PET-OMat, first guess at the structure, which DFT may not use (14 atoms): 9 s on 4 vCPUs (Intel Xeon).", "The learned potential PET-OMat, screening and relaxations of candidate slabs, 5 runs (at most 128 atoms): from 89 s (1 face) to 6.8 min (12 faces) on 16 vCPUs, summing to 15 min.", "r²SCAN single point, 19 runs: from 8 s (28 atoms, 16 k-points, cell with vacuum) to 3.4 min (28 atoms, 432 k-points) on 16 vCPUs, summing to 24 min.", "r²SCAN single point, 6 runs: from 9 s (28 atoms, 4 k-points, cell with vacuum) to 15 s (14 atoms, 63 k-points) on 4 vCPUs (AMD EPYC), summing to 73 s.", "r²SCAN relaxation in a fixed cell, 2 runs (9 k-points, cell with vacuum): 20 s (28 atoms, 6 steps) and 37 s (42 atoms, 7 steps) on 16 vCPUs (Intel Xeon).", "r²SCAN single point with band energies (42 atoms, 16 k-points, bands at 20 k-points, cell with vacuum): 30 s on 16 vCPUs (AMD EPYC).", "r²SCAN single point with band energies, 2 runs (14 atoms, bands at 1 k-point): 7 s (45 k-points) and 7 s (36 k-points) on 4 vCPUs (AMD EPYC).", "HSE06 single point with band energies (14 atoms, 45 k-points, bands at 2 k-points): 28 s on 16 vCPUs (Intel Xeon).", "HSE06 single point (28 atoms, 4 k-points, cell with vacuum): 13 s on 16 vCPUs (AMD EPYC).", "Together these used 11 vCPU-hours.", "These runs were for 7 cuts of its faces together."]}}